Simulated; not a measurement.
{"formula": "CaRh2In2", "space_group": "P4/mbm", "property": "Bader charges", "method": {"name": "r²SCAN, with Bader's analysis of the density", "program": "our DFT code", "known_error": "In our tests on over 100 crystals, our DFT code's and VASP's mean charges of an element differed by 0.01 e in the median, and by about 0.3 e at most, in perchlorates, where our DFT code's match a calculation with all the electrons."}, "notes": ["A Bader charge is not an oxidation state: in a salt it's usually smaller, and in an alloy it also counts how the atoms share the space.", "Our own script averages the atoms' charges, and gives any maximum of the density on a bond between two like atoms of a non-metal or metalloid to those atoms.", "Electrons between the atoms, as in an electride, count as an atom's unless the density has a maximum there."], "values": {"mean_charges_e": {"Ca": 1.31, "Rh": -0.94, "In": 0.28}, "mean_basin_volumes_Å3": {"Ca": 13.7, "Rh": 21.4, "In": 19.2}}, "structure": {"cell": {"a": 7.759, "c": 3.157}, "sites": [["Ca", "2a", 0, 0, 0], ["Rh", "4g", 0.149, 0.649, 0], ["In", "4h", 0.3538, 0.8538, 0.5]], "relaxed_in": "r²SCAN", "starting_structure": "a calculated one from the Alexandria database"}, "ground_state": {"method": "r²SCAN", "program": "our DFT code", "energy_above_hull_meV_per_atom": 12, "magnetic_order": "none"}, "run_times": {"this_property": ["Our DFT code, r²SCAN single point with Bader charges (10 atoms, 450 k-points): 31 s on 4 vCPUs (AMD EPYC)."]}}